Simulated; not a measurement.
{"material": "Mo(110) on BeO(10−10) (wurtzite structure)", "family": "metal films on oxides and halides", "design": {"metal": "Mo(110)", "substrate": "BeO(10-10)"}, "interface": "Mo(110) on BeO(10−10) (wurtzite structure)", "metal_structure": "bcc", "model": "A clean film on a clean face, at 0 K. It is strained to a common cell with at least six of its atoms to a layer, and never to a smaller one or a multiple of that, even where the two lattices match, so it usually meets the face at many different sites. The work of adhesion is the work to part them, or twice the metal's surface energy if that is less. The contact angle follows from it by the Young–Dupré equation.", "method": "r²SCAN+rVV10 with PAW at 450 eV, in the DFT code. The learned potential PET-MAD searched for the face's reconstruction and the film's placing, and DFT relaxed the lowest that it found, with the ceramic's lower half held and the film's outer layers rigid. There is no dipole correction. Each material's crystal and surface energy, and an insulator's band edges, were calculated once beforehand, and aren't among this design's timed runs.", "check_against_measurements": {"summary": "The work of adhesion was compared with published wetting, mostly read at second hand (Harding 1970, Ogino 1973, Li 1992, Gladkikh 2015, and others). Nearly all is of liquid drops, whose works were divided by 0.78, the median ratio of the liquids' measured tensions to the calculated surface energies. On 46 pairs, changes were 0.73 J/m² off, against 0.84 for predicting none, but changes of substrate alone were no better than predicting none, and Fe, Co and Ni on silica came out about 1 J/m² too low. So the least change is supported only for a change of metal. A single contact angle, fitted to all pairs, does better, at 0.60. Pairs that reacted in the laboratory were left out, though some are allowed here, such as Ti on MgO. The angle was not scored, and the height and the barrier are unchecked. Three pairs that were found later, on Y₂O₃ and BaTiO₃, were missed by 0.4 to 0.6 J/m², and leave those figures nearly as they are. Only 16 of the listed crystals were compared, so the rest are unchecked, as are films of Sb, Bi and compounds.", "properties": {"work of adhesion": {"bar": "missed, with an error in a change of 0.73 J/m² where at most 0.45 was allowed, and 73% of signs right where 80% were needed", "least_change_taken_as_resolved": "0.8 J/m²"}}, "failed": {"a work of adhesion's change between two substrates": "an error in a change of 0.68 J/m², against a bar of 0.45 and 0.60 for predicting no change"}}, "work_of_adhesion_J_per_m2": 1.13, "work_to_part_J_per_m2": 1.13, "work_to_part_before_sides_relax_J_per_m2": 1.76, "work_to_part_by_PET_MAD_J_per_m2": 0.92, "given_back_as_sides_relax_J_per_m2": {"film": 0.13, "ceramic": 0.51}, "contact_angle_degrees": 132, "metal_surface_energy_J_per_m2": 3.37, "ceramic_surface_energy_mean_of_both_faces_J_per_m2": 1.71, "first_layer_above_highest_ceramic_atom_angstrom": 2.29, "first_layer_to_nearest_ceramic_atom": {"Mo–Be": {"least_angstrom": 2.64, "mean_angstrom": 2.73, "film_atoms": 10, "film_atoms_near_the_least": 10, "near_means_within_angstrom": 0.35}, "Mo–O": {"least_angstrom": 2.25, "mean_angstrom": 2.69, "film_atoms": 10, "film_atoms_near_the_least": 5, "near_means_within_angstrom": 0.35}}, "in_the_top_angstrom_of_a_cell_of_the_bare_face": "2 O and 2 Be", "area_angstrom2": 70.3, "film_principal_strains": [0.0256, -0.0187], "angle_as_laid_between_film_shortest_in_plane_bond_and_face_shortest_repeat_degrees": 53.5, "k_mesh": [6, 2, 1], "electron_barrier_with_HSE06_edges_eV": 5.09, "ceramic_HSE06_gap_on_its_mesh_eV": 9.63, "barrier_range_over_the_middle_atoms_eV": 0.66, "barrier_definition": "The bulk's HSE06 conduction edge, lined up on the electrostatic potential at the slab's middle atoms, less the slab's r²SCAN+rVV10 Fermi level. The range is the span of those atoms' line-ups. That span is between single sites of a thin, relaxed slab, and isn't the mean's error. In 173 test designs the innermost atoms alone moved the mean by at most about 0.25 eV.", "bulk_HSE06_and_r2SCAN_edges_seconds_on_16_CPUs": 11, "structure_relaxed_by_PET_MAD": {"cell_angstrom": [[0.0, 4.362, 0.0], [-16.12, 0.0, 0.0], [0.0, 0.0, 27.615]], "elements": ["Be", "Be", "Be", "Be", "Be", "Be", "O", "O", "O", "O", "O", "O", "Be", "Be", "Be", "Be", "Be", "Be", "O", "O", "O", "O", "O", "O", "Be", "Be", "Be", "Be", "Be", "Be", "O", "O", "O", "O", "O", "O", "Be", "Be", "Be", "Be", "Be", "Be", "O", "O", "O", "O", "O", "O", "Be", "Be", "Be", "Be", "Be", "Be", "O", "O", "O", "O", "O", "O", "Be", "Be", "Be", "Be", "Be", "Be", "O", "O", "O", "O", "O", "O", "Be", "Be", "Be", "Be", "Be", "Be", "O", "O", "O", "O", "O", "O", "Be", "Be", "Be", "Be", "Be", "Be", "O", "O", "O", "O", "O", "O", "Mo", "Mo", "Mo", "Mo", "Mo", "Mo", "Mo", "Mo", "Mo", "Mo", "Mo", "Mo", "Mo", "Mo", "Mo", "Mo", "Mo", "Mo", "Mo", "Mo", "Mo", "Mo", "Mo", "Mo", "Mo", "Mo", "Mo", "Mo", "Mo", "Mo", "Mo", "Mo", "Mo", "Mo", "Mo", "Mo", "Mo", "Mo", "Mo", "Mo"], "positions_angstrom": [[-10.747, 3.52, 5.75], [-8.06, 3.52, 5.75], [-5.374, 3.52, 5.75], [-2.687, 3.52, 5.75], [-0.0, 3.52, 5.75], [-13.434, 3.52, 5.75], [-10.748, 2.053, 5.5], [-8.061, 2.053, 5.5], [-5.374, 2.053, 5.5], [-2.688, 2.053, 5.5], [-0.001, 2.053, 5.5], [-13.434, 2.053, 5.5], [-12.091, 1.495, 6.079], [-9.404, 1.495, 6.079], [-6.717, 1.495, 6.079], [-4.031, 1.495, 6.079], [-1.344, 1.495, 6.079], [-14.778, 1.495, 6.079], [-12.091, 4.211, 6.15], [-9.404, 4.211, 6.15], [-6.718, 4.211, 6.15], [-4.031, 4.211, 6.15], [-1.344, 4.211, 6.15], [-14.778, 4.211, 6.15], [-12.09, 0.046, 7.84], [-9.404, 0.046, 7.84], [-6.717, 0.046, 7.84], [-4.03, 0.046, 7.84], [-1.344, 0.046, 7.84], [-14.777, 0.046, 7.84], [-12.09, 1.653, 7.819], [-9.404, 1.653, 7.819], [-6.717, 1.653, 7.819], [-4.03, 1.653, 7.819], [-1.344, 1.653, 7.819], [-14.777, 1.653, 7.819], [-10.747, 2.186, 8.544], [-8.06, 2.186, 8.544], [-5.373, 2.186, 8.544], [-2.687, 2.186, 8.544], [-0.0, 2.186, 8.544], [-13.434, 2.186, 8.544], [-10.747, 3.834, 8.544], [-8.06, 3.834, 8.544], [-5.373, 3.834, 8.544], [-2.687, 3.834, 8.544], [-0.0, 3.834, 8.544], [-13.434, 3.834, 8.544], [-10.753, 0.018, 10.13], [-8.06, 0.022, 10.142], [-5.368, 0.018, 10.13], [-2.682, 0.004, 10.106], [-0.001, -0.004, 10.094], [-13.44, 0.005, 10.106], [-10.744, 1.655, 10.167], [-8.06, 1.66, 10.186], [-5.376, 1.654, 10.166], [-2.692, 1.636, 10.125], [-0.0, 1.626, 10.101], [-13.427, 1.638, 10.126], [-12.102, 2.207, 10.838], [-9.41, 2.223, 10.879], [-6.71, 2.223, 10.879], [-4.018, 2.205, 10.837], [-1.336, 2.176, 10.785], [-14.785, 2.178, 10.785], [-12.104, 3.836, 10.87], [-9.411, 3.85, 10.898], [-6.709, 3.849, 10.897], [-4.016, 3.834, 10.87], [-1.338, 3.807, 10.83], [-14.783, 3.808, 10.83], [-12.156, 3.687, 12.526], [-9.437, 3.747, 12.567], [-6.683, 3.745, 12.567], [-3.964, 3.683, 12.524], [-1.306, 3.593, 12.462], [-14.816, 3.596, 12.462], [-12.154, 2.052, 12.535], [-9.437, 2.11, 12.626], [-6.683, 2.108, 12.626], [-3.967, 2.049, 12.531], [-1.311, 1.964, 12.428], [-14.81, 1.967, 12.427], [-10.82, 1.494, 13.192], [-8.06, 1.533, 13.238], [-5.3, 1.492, 13.189], [-2.622, 1.384, 13.072], [-0.001, 1.303, 13.045], [-13.501, 1.387, 13.068], [-10.834, 4.287, 13.217], [-8.059, 4.319, 13.218], [-5.285, 4.284, 13.216], [-2.583, 4.19, 13.199], [-0.002, 4.114, 13.188], [-13.539, 4.195, 13.198], [-1.804, 4.598, 15.341], [-3.338, 6.661, 15.55], [-4.979, 4.466, 15.415], [-6.504, 6.605, 15.567], [-8.056, 4.422, 15.416], [-9.604, 6.604, 15.567], [-11.134, 4.464, 15.418], [-12.766, 6.655, 15.552], [-14.31, 4.596, 15.347], [0.01, 6.768, 15.6], [0.001, 4.54, 17.646], [-1.587, 6.708, 17.611], [-3.186, 4.506, 17.622], [-4.824, 6.666, 17.653], [-6.434, 4.468, 17.662], [-8.057, 6.647, 17.673], [-9.683, 4.466, 17.664], [-11.29, 6.662, 17.654], [-12.931, 4.502, 17.624], [-14.526, 6.706, 17.612], [-1.61, 4.495, 19.893], [-3.222, 6.676, 19.893], [-4.834, 4.495, 19.893], [-6.446, 6.676, 19.893], [-8.058, 4.495, 19.893], [-9.67, 6.676, 19.893], [-11.282, 4.495, 19.893], [-12.894, 6.676, 19.893], [-14.506, 4.495, 19.893], [0.002, 6.676, 19.893], [0.002, 4.495, 22.116], [-1.61, 6.676, 22.116], [-3.222, 4.495, 22.116], [-4.834, 6.676, 22.116], [-6.446, 4.495, 22.116], [-8.058, 6.676, 22.116], [-9.67, 4.495, 22.116], [-11.282, 6.676, 22.116], [-12.894, 4.495, 22.116], [-14.506, 6.676, 22.116]]}, "structure_relaxed_by_DFT": {"cell_angstrom": [[0.0, 4.362, 0.0], [-16.12, 0.0, 0.0], [0.0, 0.0, 27.615]], "elements": ["Be", "Be", "Be", "Be", "Be", "Be", "O", "O", "O", "O", "O", "O", "Be", "Be", "Be", "Be", "Be", "Be", "O", "O", "O", "O", "O", "O", "Be", "Be", "Be", "Be", "Be", "Be", "O", "O", "O", "O", "O", "O", "Be", "Be", "Be", "Be", "Be", "Be", "O", "O", "O", "O", "O", "O", "Be", "Be", "Be", "Be", "Be", "Be", "O", "O", "O", "O", "O", "O", "Be", "Be", "Be", "Be", "Be", "Be", "O", "O", "O", "O", "O", "O", "Be", "Be", "Be", "Be", "Be", "Be", "O", "O", "O", "O", "O", "O", "Be", "Be", "Be", "Be", "Be", "Be", "O", "O", "O", "O", "O", "O", "Mo", "Mo", "Mo", "Mo", "Mo", "Mo", "Mo", "Mo", "Mo", "Mo", "Mo", "Mo", "Mo", "Mo", "Mo", "Mo", "Mo", "Mo", "Mo", "Mo", "Mo", "Mo", "Mo", "Mo", "Mo", "Mo", "Mo", "Mo", "Mo", "Mo", "Mo", "Mo", "Mo", "Mo", "Mo", "Mo", "Mo", "Mo", "Mo", "Mo"], "positions_angstrom": [[-10.747, 3.52, 5.75], [-8.06, 3.52, 5.75], [-5.374, 3.52, 5.75], [-2.687, 3.52, 5.75], [-0.0, 3.52, 5.75], [-13.434, 3.52, 5.75], [-10.748, 2.053, 5.5], [-8.061, 2.053, 5.5], [-5.374, 2.053, 5.5], [-2.688, 2.053, 5.5], [-0.001, 2.053, 5.5], [-13.434, 2.053, 5.5], [-12.091, 1.495, 6.079], [-9.404, 1.495, 6.079], [-6.717, 1.495, 6.079], [-4.031, 1.495, 6.079], [-1.344, 1.495, 6.079], [-14.778, 1.495, 6.079], [-12.091, 4.211, 6.15], [-9.404, 4.211, 6.15], [-6.718, 4.211, 6.15], [-4.031, 4.211, 6.15], [-1.344, 4.211, 6.15], [-14.778, 4.211, 6.15], [-12.09, 0.046, 7.84], [-9.404, 0.046, 7.84], [-6.717, 0.046, 7.84], [-4.03, 0.046, 7.84], [-1.344, 0.046, 7.84], [-14.777, 0.046, 7.84], [-12.09, 1.653, 7.819], [-9.404, 1.653, 7.819], [-6.717, 1.653, 7.819], [-4.03, 1.653, 7.819], [-1.344, 1.653, 7.819], [-14.777, 1.653, 7.819], [-10.747, 2.186, 8.544], [-8.06, 2.186, 8.544], [-5.373, 2.186, 8.544], [-2.687, 2.186, 8.544], [-0.0, 2.186, 8.544], [-13.434, 2.186, 8.544], [-10.747, 3.834, 8.544], [-8.06, 3.834, 8.544], [-5.373, 3.834, 8.544], [-2.687, 3.834, 8.544], [-0.0, 3.834, 8.544], [-13.434, 3.834, 8.544], [-10.751, 0.019, 10.144], [-8.06, 0.027, 10.154], [-5.368, 0.019, 10.143], [-2.682, -0.001, 10.123], [0.0, -0.013, 10.115], [-13.438, -0.0, 10.124], [-10.744, 1.658, 10.145], [-8.06, 1.667, 10.16], [-5.377, 1.658, 10.144], [-2.692, 1.635, 10.113], [-0.0, 1.621, 10.097], [-13.428, 1.635, 10.114], [-12.101, 2.194, 10.842], [-9.409, 2.218, 10.877], [-6.711, 2.217, 10.876], [-4.02, 2.194, 10.841], [-1.338, 2.158, 10.805], [-14.783, 2.158, 10.805], [-12.099, 3.836, 10.865], [-9.408, 3.858, 10.889], [-6.711, 3.858, 10.889], [-4.02, 3.835, 10.864], [-1.34, 3.799, 10.829], [-14.779, 3.799, 10.83], [-12.148, 3.673, 12.534], [-9.432, 3.734, 12.572], [-6.686, 3.734, 12.571], [-3.971, 3.671, 12.534], [-1.312, 3.582, 12.481], [-14.808, 3.583, 12.481], [-12.138, 2.028, 12.498], [-9.428, 2.084, 12.562], [-6.691, 2.083, 12.562], [-3.982, 2.026, 12.496], [-1.318, 1.946, 12.43], [-14.803, 1.947, 12.431], [-10.799, 1.476, 13.178], [-8.059, 1.516, 13.217], [-5.32, 1.475, 13.177], [-2.64, 1.376, 13.101], [-0.001, 1.295, 13.074], [-13.481, 1.378, 13.102], [-10.824, 4.266, 13.214], [-8.059, 4.298, 13.224], [-5.294, 4.264, 13.214], [-2.596, 4.175, 13.189], [-0.001, 4.102, 13.164], [-13.524, 4.177, 13.19], [-1.767, 4.6, 15.405], [-3.313, 6.707, 15.581], [-4.944, 4.522, 15.46], [-6.492, 6.667, 15.612], [-8.056, 4.484, 15.462], [-9.619, 6.667, 15.612], [-11.167, 4.52, 15.46], [-12.796, 6.705, 15.581], [-14.34, 4.598, 15.406], [0.005, 6.763, 15.591], [0.005, 4.582, 17.679], [-1.595, 6.75, 17.661], [-3.21, 4.564, 17.682], [-4.828, 6.725, 17.703], [-6.442, 4.534, 17.714], [-8.055, 6.709, 17.714], [-9.669, 4.533, 17.714], [-11.282, 6.724, 17.703], [-12.9, 4.562, 17.682], [-14.516, 6.749, 17.661], [-1.607, 4.542, 19.917], [-3.219, 6.723, 19.917], [-4.831, 4.542, 19.917], [-6.443, 6.723, 19.917], [-8.055, 4.542, 19.917], [-9.667, 6.723, 19.917], [-11.279, 4.542, 19.917], [-12.891, 6.723, 19.917], [-14.503, 4.542, 19.917], [0.005, 6.723, 19.917], [0.005, 4.542, 22.139], [-1.607, 6.723, 22.139], [-3.219, 4.542, 22.139], [-4.831, 6.723, 22.139], [-6.443, 4.542, 22.139], [-8.055, 6.723, 22.139], [-9.667, 4.542, 22.139], [-11.279, 6.723, 22.139], [-12.891, 4.542, 22.139], [-14.503, 6.723, 22.139]]}, "run_times": ["search of a film's placings with PET-MAD (136 atoms): 79 s on 16 vCPUs (AMD EPYC).", "r²SCAN+rVV10 relaxation of a slab, 5 runs (40 to 136 atoms): 28 to 675 s each on 16 vCPUs (AMD EPYC, Intel Xeon).", "r²SCAN+rVV10 levels of a slab (136 atoms): 63 s on 16 vCPUs (AMD EPYC)."]}